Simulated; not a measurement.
{"formula": "Cs4KLiGa2F12", "space_group": "R-3m", "property": "relaxed structure and formation energy", "method": {"name": "r²SCAN", "program": "dft", "known_error": "On oxides and halides in our tests, it missed measured formation enthalpies by 0.07 eV per atom and volumes by 1% on average. Its competing phases and elements may have used one too. Put on one zero, their energies agreed within 0.13 meV per atom in nine of ten, but about one magnetic run in fifty ended in another state."}, "notes": ["A learned potential took the relaxation's first steps, and DFT finished it. No distortion of lower symmetry was looked for, except any that an order of spins or orbitals brings, so the crystal may be unstable against one.", "The hull is built from a list of measured and predicted phases of these elements, in the same method. Most of those were relaxed by a learned potential and then loosely by DFT, which in a few left the potential's cell as it was.", "A label such as Cs1 counts that element's sites, in the structure's order.", "Our list of phases has no other structure of this formula, so none was compared.", "The gap of a halide in r²SCAN is typically 25 to 35% too narrow, by our tests."], "structure": {"cell": {"a": 6.311, "c": 30.552}, "sites": [["Cs", "6c", 0, 0, 0.1331], ["Cs", "6c", 0, 0, 0.2862], ["K", "3a", 0, 0, 0], ["Li", "3b", 0, 0, 0.5], ["Ga", "6c", 0, 0, 0.416], ["F", "18h", 0.1369, 0.8631, 0.4556], ["F", "18h", 0.143, 0.857, 0.6181]], "relaxed_in": "r²SCAN", "before_relaxation": {"source": "a calculated one from the Materials Project", "space_group": "R-3m", "cell": {"a": 6.434, "c": 31.241}, "sites": [["Cs", "6c", 0, 0, 0.133], ["Cs", "6c", 0, 0, 0.2856], ["K", "3a", 0, 0, 0], ["Li", "3b", 0, 0, 0.5], ["Ga", "6c", 0, 0, 0.4156], ["F", "18h", 0.1367, 0.8633, 0.4553], ["F", "18h", 0.1429, 0.8571, 0.6182]]}}, "values": {"formation_energy_eV_per_atom": -3.093, "energy_above_hull_meV_per_atom": 0, "cohesive_energy_eV_per_atom": 4.16, "band_gap_eV": 7.35, "gap_is_direct": true, "least_direct_gap_eV": 7.35, "density_g_per_cm3": 4.47, "volume_Å3_per_atom": 17.56, "magnetic_order": "none", "dimensions_of_bonding": 3, "is_polar": false, "nearest_neighbours_Å": {"Ga–F": 1.88, "Li–F": 2.02, "K–F": 2.55, "Cs–F": 3.14}, "neighbours": {"Cs1": "12 F (6 at 3.19, 3 at 3.21 and 3 at 3.32 Å) [distorted CsF₁₂ anticuboctahedron]", "Cs2": "12 F (3 at 3.14, 6 at 3.17 and 3 at 3.31 Å) [distorted CsF₁₂ cuboctahedron]", "K": "6 F at 2.55 Å [KF₆ octahedron]", "Li": "6 F at 2.02 Å [LiF₆ octahedron, angles 80 to 100°]", "Ga": "6 F (3 at 1.88 and 3 at 1.93 Å) [GaF₆ octahedron, angles 85 to 92°]", "F1": "1 Ga at 1.93 Å, 1 Li at 2.02 Å and 4 Cs (1 at 3.14, 2 at 3.19 and 1 at 3.21 Å)", "F2": "1 Ga at 1.88 Å, 1 K at 2.55 Å and 4 Cs (2 at 3.17, 1 at 3.31 and 1 at 3.32 Å)"}, "shortest_distances_of_other_pairs_Å": {"Li–Ga": 2.57, "Cs–Li": 3.79, "Cs–Ga": 3.8, "Cs–K": 3.92}, "lowest_mixture_of_other_formulas": [{"formula": "Cs2KGaF6", "space_group": "Fm-3m", "share_of_atoms": 0.5, "formation_energy_eV_per_atom": -3.092, "structure_is_from": "the Materials Project"}, {"formula": "Cs2LiGaF6", "space_group": "P-3m1", "share_of_atoms": 0.5, "formation_energy_eV_per_atom": -3.083, "structure_is_from": "the Materials Project"}], "energy_above_that_mixture_meV_per_atom": -6}, "notes_on_the_results": {"notes": ["Through its 6 F, Li shares faces with 2 Ga. Through its 6 F, Ga shares a face with 1 Li. That count leaves out Cs and K.", "The formation energy is relative to bcc Cs, bcc K, bcc Li, α-Ga and F₂ molecules.", "The relaxed crystal is itself among the listed phases, one from the Materials Project, and the Materials Project or the COD lists a sample in its space group.", "No moments survive from a start with parallel spins.", "The band gap is direct, at Γ."]}, "run_times": {"relaxation_and_ground_state": ["r²SCAN single point, 2 runs (20 atoms): 9 s (32 k-points, spin-polarised) and 14 s (108 k-points) on 4 vCPUs (AMD EPYC).", "r²SCAN relaxation (20 atoms, 32 k-points, 5 steps): 10 s on 4 vCPUs (AMD EPYC).", "r²SCAN single point with band energies (20 atoms, 32 k-points, bands at 39 k-points): 7 s on 16 vCPUs (AMD EPYC).", "r²SCAN single point with band energies (20 atoms, 32 k-points, bands at 3 k-points): 9 s on 4 vCPUs (AMD EPYC).", "Together these used 4.7 vCPU-minutes."]}}